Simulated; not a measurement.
{"formula": "Cs2RhU3O12", "space_group": "R-3m", "property": "band gap", "method": {"name": "HSE06, without phonons or spin–orbit coupling", "program": "dft", "known_error": "In our one test on a magnet of a 4d or 5d metal HSE06's gap was about 2 eV wider than the measured one, and in 44 magnetic insulators of 3d metals it missed by 0.7 eV on average."}, "notes": ["Whether the gap is direct is judged in the zone of the magnetic cell, which is twice as large as the crystal's primitive cell and folds its bands.", "Spin–orbit coupling, which is left out, may narrow this gap, as it does those of UO₃'s forms by 0.4 to 1.0 eV (Wei et al., 2025).", "Without it, HSE06's gaps for four of those are 0.3 to 1.3 eV wider than the measured ones.", "An atomic sphere holds only a third to three quarters of a 4d or 5d ion's spin.", "The remaining notes are on the crystal's structure and ground state.", "The magnetic orders were compared without spin–orbit coupling, which is strong on Rh, and can change which is lowest.", "r²SCAN can choose the wrong magnetic order, or give one to a crystal that really has none."], "caution": "Some of these results are doubtful; see the notes after them.", "structure": {"cell": {"a": 7.881, "c": 17.955}, "sites": [["Cs", "6c", 0, 0, 0.3717], ["Rh", "3a", 0, 0, 0], ["U", "9d", 0.5, 0, 0.5], ["O", "18h", 0.1192, 0.8808, 0.9386], ["O", "18h", 0.127, 0.873, 0.1949]], "relaxed_in": "r²SCAN", "starting_structure": "a calculated one from the Alexandria database"}, "values": {"band_gap_eV": 1.59, "gap_type": "direct", "least_direct_gap_eV": 1.59, "band_gap_with_spin_orbit_eV": null, "sizes_of_the_largest_moments_within_atomic_spheres_μB": {"Rh": 0.57}}, "ground_state": {"method": "r²SCAN", "program": "dft", "energy_above_hull_meV_per_atom": 34, "band_gap_eV": 0.28, "band_gap_with_spin_orbit_eV": 0.26, "magnetic_order": "antiferromagnetic"}, "notes_on_the_results": {"notes": ["HSE06 can hold up moments and open a false gap in a compound of a 4d or 5d metal that is really a metal, as many ruthenates and molybdates are.", "HSE06 with spin–orbit coupling isn't set up here for magnets. The change that the coupling makes in r²SCAN would leave a gap of 1.57 eV, but what it does to this partly filled shell there needn't hold in HSE06.", "The remaining notes are on the crystal's structure and ground state.", "A distortion to a lower symmetry shifts atoms by up to 0.04 Å, which is averaged out in the structure that is given.", "The ground state's band edges weren't searched for again with spin–orbit coupling, so its gap with that may be too wide."]}, "run_times": {"this_property": ["HSE06 single point with band energies, 2 runs (36 atoms, 18 k-points, bands at 7 k-points, spin-polarised): 13 to 15 min each on 32 vCPUs (Intel Xeon)."]}}